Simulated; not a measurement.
{"formula": "ZnAlAsS", "space_group": "R3m", "property": "point defect", "of": {"defect": "Zn vacancy"}, "method": {"name": "r²SCAN supercell at one k-point, searched from several starting structures in PBEsol, corrected for its size, and set against HSE06's band edges", "program": "VASP 6.6.1, with our DFT code for the band edges and the permittivity, and pydefect 0.10.1 for the correction", "known_error": "This sort of defect wasn't checked systematically, but donors' levels deeper than 0.1 eV were 0.4 eV from measured ones on average, and anion vacancies' 0.6 eV, and localised holes were up to 0.8 eV too deep; formation energies were 0.5 eV off for Schottky and Frenkel pairs, nearly all in halides, and a like calculation of neutral oxygen vacancies was 0.8 eV off."}, "notes": ["Charges from +2 to −2 were calculated, in a supercell of 48 atoms whose images lie 10.4 Å apart. There, at one mean-value k-point, away from Γ, VASP relaxed 19 defect structures with PBEsol, and then, with r²SCAN, the best at each charge that the defect held. A relaxation stops, often at its first step in the second functional, once it is predicted to gain under 4 meV more in the first or 8 meV in the second, and that gain is counted. One that runs out of steps may have up to 50 meV left. The size correction (after Kumagai and Oba) uses a static permittivity of 9.5 to 9.9 by axis.", "At a charge of 0 or above, the vacancy's holes can bond the anions around it in many ways. So further starting structures brought those anions together, or moved one towards the empty site. The most promising new structures, if any, were also relaxed in r²SCAN, and count where it finds them clearly lower. A still lower one isn't ruled out.", "The remaining notes are on the crystal's structure and ground state.", "The gap in r²SCAN is typically 20 to 30% too narrow, by our tests."], "caution": "Some of these results are doubtful; see the notes after them.", "structure": {"cell": {"a": 3.932, "c": 19.068}, "sites": [["Zn", "3a", 0, 0, 0], ["Al", "3a", 0, 0, 0.4972], ["As", "3a", 0, 0, 0.8733], ["S", "3a", 0, 0, 0.3762]], "relaxed_in": "r²SCAN", "starting_structure": "a calculated one from the Alexandria database"}, "values": {"host_band_gap_eV": 2.27, "stable_charges": [0, -1, -2], "further_charges_may_be_stable": true, "transition_levels": [{"charges": "0/-1", "above_valence_band_eV": null, "below_conduction_band_eV": null}, {"charges": "-1/-2", "above_valence_band_eV": 1.14, "below_conduction_band_eV": 1.13, "kind": "hole localised at the defect"}], "formation_energy_with_fermi_level_at_valence_band_top_eV": {"0": null, "-1": 2.49, "-2": 3.63}, "formation_energy_with_fermi_level_in_mid_gap_eV": 1.36, "growth_for_these_energies": {"favours_the_defect": "most", "chemical_potentials_from_elements_at_0_K_eV": {"Zn": -0.63}, "in_equilibrium_with": ["solid AlAs from the Materials Project", "solid ZnS from the Materials Project", "solid ZnAs₂ from the Materials Project", "solid ZnAl₂S₄ from the Materials Project"]}, "opposite_growth": {"chemical_potentials_from_elements_at_0_K_eV": {"Zn": 0.0}, "in_equilibrium_with": ["elemental Zn"], "adds_to_formation_energy_eV": 0.63}, "unpaired_electrons": {"-1": 1, "-2": 0}, "capture_of_a_carrier": {"charge_before": -1, "captures": "electron", "zero_phonon_line_eV": 1.13, "relaxation_energy_eV": 0.58, "mean_phonon_energy_meV": 31, "huang_rhys_factor": 18.7, "classical_barrier_to_nonradiative_capture_eV": 0.13, "emission_peak_if_radiative_eV": 0.54, "emission_width_at_300_K_eV": 0.43}}, "ground_state": {"method": "r²SCAN", "program": "our DFT code", "energy_above_hull_meV_per_atom": 3, "magnetic_order": "none"}, "notes_on_the_results": {"notes": ["Aligned by the mean electrostatic potential, HSE06's valence-band top lies 0.27 eV below r²SCAN's, and its conduction-band bottom 0.19 eV above r²SCAN's, whose gap is 1.81 eV with the supercell's settings. Unless it is said below, a deep level stays put while those edges move, so its depth changes by that edge's shift.", "The level (0/−1) isn't given: a further hole may well be held like the one before it, but this method can't show how deeply. At the level (−1/−2) the hole is localised on a single As (one with 3 Al neighbours). Its energy is taken from the orbital that it empties, in the distorted cell with that orbital filled, since r²SCAN would spread it out, and moves with the valence-band top from r²SCAN to HSE06. It isn't known whether the defect can turn positive.", "At a charge of −2, its 3 nearest S (at first 2.41 Å away) move about 0.05 Å outwards, and its nearest As (at first 2.42 Å away) moves about 0.2 Å inwards. At a charge of −1 the defect has the localised hole. 69% of its orbital is on one As. The As's 3 bonds to Al, of 2.38 Å, lengthen by 0.04 Å. The As moves 0.33 Å relative to those neighbours.", "These energies put the crystal 3 meV per atom above its competing phases of other formulas, which is within the functional's error, so it is taken as level with them, which narrows the chemical potentials' range or fixes them.", "At a charge of −1 the defect can capture an electron from the conduction-band bottom, which frees 1.13 eV. The atoms then move, by 3.6 amu^½ Å in mass-weighted distance, and give 0.58 eV to phonons, so the emission peaks at 0.54 eV. Of that relaxation, 0.13 eV is the correction for the cell's size, mostly for the ions' polarisation beyond it. The motion and its forces are only those within the cell. By the forces that set off that motion, the phonons' mean energy is 31 meV, and so the Huang–Rhys factor is 19. That makes the band 0.32 eV wide at half its height in the cold, and 0.43 eV at 300 K. The two states' parabolas cross 0.13 eV up, which is the classical barrier to capture without light. Any error in HSE06's gap passes into these energies. Stiff modes rule the phonons' mean energy, so the Huang–Rhys factor is a lower bound. In our tests in GaN, this method's emission peaks were 0.15 to 0.9 eV too low.", "These further numbers aren't settled. A state at a charge of 0 isn't counted, since this method can't put a further, loosely held hole on the same footing as the trapped first one. If it is counted, then by r²SCAN's own states, at +2, +1, 0, −1 and −2, without the trapped one, (0/−1) lies 1.10 eV inside the valence band.", "With the Fermi level at the valence-band top, Al on Zn's site and a distant vacancy of Al together cost 0.9 eV less, so there this vacancy may turn into such a pair.", "These numbers aren't settled, and are only for information. With the Fermi level at the valence-band top, the formation energy came out at 2.41 eV or less at a charge of 0. A bound isn't a run's energy, but that of the next charge with a weakly bound carrier added.", "With the Fermi level at the valence-band top, the formation energy is 4.01 eV at a charge of +2 and 4.16 eV at +1. By these runs those charges are never stable, and in a larger cell the defect may not keep them.", "With the Fermi level less than 0.45 eV below the conduction-band bottom its energy is below zero, so it would form until it had pushed the Fermi level back."]}, "run_times": {"this_property": ["Our DFT code, r²SCAN single point (4 atoms, 108 k-points): 5 s on 4 vCPUs (AMD EPYC).", "Our DFT code, HSE06 single point (4 atoms, 108 k-points): 8 s on 16 vCPUs (AMD EPYC).", "Our DFT code, r²SCAN single point with band energies (4 atoms, 256 k-points, bands at 4 k-points): 6 s on 4 vCPUs (AMD EPYC).", "Our DFT code, r²SCAN DFPT Γ-point phonons, permittivity and Born charges with their ground state (4 atoms, 196 k-points, further k-points of its own for the field's response): 27 s on 4 vCPUs (AMD EPYC).", "pydefect, finite-size charge corrections, 23 runs: 2 to 4 s each on 4 vCPUs, summing to 61 s.", "Its runs, timed or not, include those on the perfect crystal, and any on an element, but not those behind its hull of competing phases."]}}